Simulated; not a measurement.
{"material": "amorphous SiO₂/largely crystalline HfO₂ with an oxide layer of 50% La and 50% Lu, at 10.9×10¹⁴ cations/cm²", "family": "thinner and thicker dipole layers between amorphous silica and largely crystalline hafnia", "design": {"dopant": "La", "codopant": "Lu", "share": 50, "cations": 12}, "added_cations_1e14_per_cm2": {"La": 5.44, "Lu": 5.44}, "method": "Learned potentials made this structure. NEP89 quenched the two films, and PET-MAD relaxed them, and then, with every mass set to 25 u, melted the middle of the stack at 5000 K, held it at 3200 K for 4.5 ps, cooled it to 1400 K in 9 ps and then to 100 K, and relaxed it. r²SCAN at 500 eV (PAW, Γ point, dipole correction) then relaxed it for up to 12 steps, towards 0.12 eV/Å. Atoms tagged 0 stayed where the potentials put them, and those tagged 2 moved as one body. The undoped stacks' and crystalline oxides' values were calculated beforehand in the DFT code, with the same PAW files. A threshold shift is the vacuum step of a blank, which is the same stack with a layer of HfO₂, less this stack's. The blank's layer has as many cations as this one. What HSE06 adds to the blank is taken from a blank with eight. No cell was tested for whether bonds still join the silica to the hafnia.", "check_against_measurements": "At this dose the method failed its check. With La, Al and Y, mean shifts from the blank were 0.37 V off, where predicting no shift gives 0.29, though the three came out in the measured order. From the stack with no layer, which wasn't the check's zero, they were 0.20 V off. The measured values were interpolated or scaled from other doses, and the other elements and quantities are unchecked at this one. Measured with La alone, in other stacks: −55 mV for each 10¹⁴/cm² (Suarez-Segovia et al., IEEE Electron Device Letters), and −0.35 V from a cap of unknown dose (Sato et al., VLSI Symposium 2008). No measured shift was compared for Lu.", "limits": "There is no silicon channel, gate metal or fixed charge, and the layer was put at the interface by hand. The potentials have no explicit long-range electrostatics. PET-MAD's energies favour large dipoles more than r²SCAN's do, so it probably exaggerates differences between layers. The slab's free faces can set its gap. The melt's height is fixed by an assumed volume for each oxide, which the added thickness mostly repeats.", "note": "This is one small glass. Its step scatters from glass to glass by 0.6 to 1.2 V, depending on the layer, so only the mean of many is a prediction. A state's shares are as the DFT code divides it among the atoms, and another division would give other shares.", "zero_of_the_shifts": "The blank only adds HfO₂ to HfO₂, which should shift nothing, yet its vacuum step lies 0.41 ± 0.05 V from that of the stack with no layer, for an unknown cause. So the zero of these shifts is unsure by about that much, and those from the blank were mostly more negative than the measured ones.", "threshold_shift_of_all_cells_V": {"mean": -0.626, "standard_error": 0.07, "cells": 127, "mean_from_the_stack_with_no_layer": -0.213}, "r2SCAN": {"vacuum_step_hafnia_less_silica_eV": -0.599, "slab_gap_eV": 4.103, "highest_filled_state_shares": {"O": 0.94, "Si": 0.0, "Hf": 0.05, "Lu": 0.0, "La": 0.01}, "lowest_empty_state_shares": {"O": 0.47, "Si": 0.02, "Hf": 0.27, "Lu": 0.07, "La": 0.17}, "threshold_shift_V": -0.81, "largest_force_left_eV_per_angstrom": 0.089, "dopants": {"La": {"effective_coordination_number": 5.59, "oxygen_bond_angstrom": 2.453, "share_of_its_oxygens_on_Si": 0.28, "share_of_its_oxygens_on_Hf": 0.66}, "Lu": {"effective_coordination_number": 5.35, "oxygen_bond_angstrom": 2.197, "share_of_its_oxygens_on_Si": 0.28, "share_of_its_oxygens_on_Hf": 0.66}}, "Si_O_Si_bridges": 42, "oxygens_on_one_Si": 12, "O_O_bonds": 0}, "structure_from_the_learned_potentials": {"cell_angstrom": [10.5, 10.5, 31.0], "elements": "O O Si O O O O O O O Si O O O Si Si O O Si Si O O Si Si O O Si O Si Si O Si Si Si Si Si O Si Si O Si O Si O O O O O Si O O O O O O Si O O O O O O O Si O O Si O O O O O Hf O O Hf O O O O O Hf Hf Hf O Hf O O O O Hf O O O Hf O O Hf Hf O O O O O O O Hf O O O Hf Hf Hf O O O O O O O O Hf O O O Hf Hf Hf O Hf O Hf O O Hf O O O O Hf Hf Hf O O Lu Lu La O O O O O Lu La O La O O O Lu O O Lu O O La O O O La O Lu La O", "tags": "010111010010110100001001011111000111000000000101000011110111110111111000211212212211112222212211112211211212211121122121221121121222211211221221111111111111111111111111111111", "positions_angstrom": [[8.918, 8.432, 8.544], [3.648, 10.086, 12.838], [9.775, 1.052, 7.31], [7.708, 10.029, 10.25], [9.644, 8.553, 11.166], [5.525, 0.571, 11.229], [4.837, 8.443, 8.142], [1.005, 9.525, 15.573], [6.283, 1.078, 8.758], [0.777, 1.049, 6.723], [6.014, 7.163, 11.284], [5.702, 6.305, 5.714], [0.513, 0.28, 11.264], [4.996, 6.633, 10.143], [7.134, 6.383, 6.586], [1.569, 0.564, 15.74], [3.78, 4.45, 5.459], [2.109, 9.531, 5.598], [1.842, 8.138, 6.44], [5.511, 2.351, 8.112], [10.446, 7.119, 14.994], [2.535, 3.349, 7.412], [4.111, 5.93, 6.109], [8.741, 3.351, 10.594], [6.579, 3.515, 7.89], [9.071, 10.349, 13.151], [0.444, 1.433, 10.128], [3.779, 5.069, 12.232], [10.214, 9.728, 12.208], [8.438, 8.62, 10.067], [4.159, 5.885, 7.733], [8.142, 3.76, 7.612], [2.794, 3.078, 8.982], [1.695, 3.105, 14.181], [2.334, 4.54, 11.675], [1.066, 8.204, 14.561], [8.94, 2.442, 7.011], [2.239, 0.499, 6.296], [9.228, 8.556, 6.954], [8.087, 7.658, 6.184], [5.133, 6.892, 8.577], [8.111, 5.044, 6.586], [3.501, 2.99, 6.148], [4.367, 2.756, 9.181], [4.866, 2.257, 6.638], [10.233, 2.733, 10.763], [2.849, 6.98, 5.791], [4.799, 6.009, 14.538], [3.508, 9.333, 8.472], [3.264, 0.193, 7.577], [6.653, 6.576, 8.128], [2.259, 8.384, 8.008], [7.491, 7.422, 10.65], [1.159, 5.598, 11.938], [0.393, 3.989, 14.544], [4.442, 9.87, 11.484], [0.204, 7.961, 6.496], [2.451, 4.238, 10.069], [7.626, 2.145, 10.765], [6.202, 6.035, 12.416], [5.374, 8.529, 11.857], [1.342, 1.515, 14.46], [8.663, 4.085, 9.122], [6.79, 0.844, 10.275], [3.605, 9.645, 10.072], [8.552, 4.268, 11.898], [5.064, 5.115, 13.2], [1.877, 1.812, 9.493], [2.055, 3.199, 12.589], [9.102, 10.183, 6.701], [2.8, 1.732, 5.365], [9.939, 0.973, 8.93], [10.318, 8.103, 25.208], [5.56, 0.329, 21.925], [8.683, 6.203, 17.344], [6.818, 2.856, 25.21], [1.606, 6.116, 22.062], [1.571, 4.149, 25.582], [3.318, 1.38, 23.821], [5.071, 5.414, 21.999], [10.317, 9.355, 23.624], [3.318, 2.854, 25.208], [9.473, 1.876, 17.87], [10.236, 6.855, 21.542], [8.817, 1.306, 16.05], [1.272, 4.489, 19.194], [8.568, 1.71, 25.635], [3.318, 6.631, 23.823], [6.819, 6.63, 23.822], [8.567, 9.399, 25.582], [8.569, 5.518, 24.11], [6.637, 3.55, 16.276], [10.319, 6.633, 23.819], [1.567, 1.708, 25.633], [2.975, 1.152, 18.186], [1.026, 3.548, 20.953], [2.034, 9.938, 18.896], [3.457, 6.533, 21.39], [3.318, 8.104, 25.209], [5.068, 1.708, 25.634], [8.623, 5.541, 22.001], [2.361, 2.844, 18.83], [10.318, 1.382, 23.822], [0.786, 8.544, 20.869], [4.729, 2.134, 17.594], [5.069, 6.958, 25.634], [4.776, 6.977, 18.51], [6.817, 9.354, 23.626], [10.317, 4.105, 23.628], [8.099, 2.957, 21.404], [6.344, 8.872, 21.486], [7.988, 7.124, 18.992], [6.82, 8.103, 25.209], [1.631, 0.574, 21.916], [6.52, 7.656, 17.747], [5.064, 4.149, 25.583], [8.565, 4.15, 25.584], [9.36, 8.606, 18.612], [6.818, 1.381, 23.822], [4.843, 5.237, 17.53], [8.571, 6.958, 25.635], [5.068, 0.268, 24.109], [10.215, 3.694, 17.887], [3.11, 7.608, 19.643], [3.318, 4.104, 23.624], [2.681, 9.703, 20.827], [6.931, 4.594, 21.324], [1.567, 0.269, 24.107], [5.657, 3.021, 20.454], [5.068, 5.519, 24.11], [5.068, 9.398, 25.583], [8.567, 0.269, 24.109], [6.818, 4.103, 23.626], [8.486, 7.956, 21.138], [6.949, 1.366, 20.794], [1.566, 9.399, 25.58], [7.13, 5.042, 19.362], [9.949, 1.216, 19.701], [3.318, 9.353, 23.625], [10.318, 2.854, 25.21], [6.138, 3.478, 18.222], [1.567, 5.519, 24.11], [1.567, 6.958, 25.634], [3.142, 5.065, 20.034], [10.152, 5.198, 16.224], [9.485, 9.761, 20.429], [9.706, 6.136, 12.721], [0.706, 8.759, 13.075], [3.721, 0.796, 20.058], [2.509, 7.523, 14.651], [4.302, 8.479, 21.571], [5.698, 3.698, 13.659], [4.895, 2.398, 15.421], [4.475, 9.06, 14.738], [10.449, 6.098, 19.73], [6.882, 6.313, 15.81], [7.151, 9.984, 20.033], [6.094, 7.293, 20.184], [0.976, 1.16, 17.125], [3.2, 5.8, 15.96], [8.564, 0.497, 21.993], [8.51, 5.125, 14.636], [10.097, 2.235, 21.692], [1.519, 5.696, 17.362], [7.539, 2.087, 18.708], [3.307, 2.798, 21.282], [2.983, 3.592, 15.098], [3.201, 0.502, 16.058], [6.715, 8.484, 14.941], [7.962, 3.0, 14.121], [3.844, 7.701, 16.925], [7.893, 10.228, 14.912], [1.067, 7.974, 18.241], [6.224, 0.924, 14.666]]}, "structure_after_r2SCAN": {"cell_angstrom": [10.5, 10.5, 31.0], "elements": "O O Si O O O O O O O Si O O O Si Si O O Si Si O O Si Si O O Si O Si Si O Si Si Si Si Si O Si Si O Si O Si O O O O O Si O O O O O O Si O O O O O O O Si O O Si O O O O O Hf O O Hf O O O O O Hf Hf Hf O Hf O O O O Hf O O O Hf O O Hf Hf O O O O O O O Hf O O O Hf Hf Hf O O O O O O O O Hf O O O Hf Hf Hf O Hf O Hf O O Hf O O O O Hf Hf Hf O O Lu Lu La O O O O O Lu La O La O O O Lu O O Lu O O La O O O La O Lu La O", "tags": "010111010010110100001001011111000111000000000101000011110111110111111000211212212211112222212211112211211212211121122121221121121222211211221221111111111111111111111111111111", "positions_angstrom": [[8.918, 8.432, 8.544], [3.58, 10.212, 12.773], [9.775, 1.052, 7.31], [7.734, 10.103, 10.243], [9.65, 8.607, 11.118], [5.515, 0.624, 11.216], [4.837, 8.443, 8.142], [1.119, 9.73, 15.402], [6.283, 1.078, 8.758], [0.777, 1.049, 6.723], [5.996, 7.252, 11.263], [5.702, 6.305, 5.714], [0.557, 0.324, 11.216], [4.983, 6.68, 10.138], [7.134, 6.383, 6.586], [1.592, 0.806, 15.535], [3.78, 4.45, 5.459], [2.109, 9.531, 5.598], [1.842, 8.138, 6.44], [5.511, 2.351, 8.112], [10.47, 7.366, 14.898], [2.535, 3.349, 7.412], [4.111, 5.93, 6.109], [8.744, 3.384, 10.592], [6.579, 3.515, 7.89], [9.104, 10.411, 13.083], [0.445, 1.473, 10.106], [3.815, 5.182, 12.071], [10.234, 9.791, 12.133], [8.429, 8.684, 10.049], [4.159, 5.885, 7.733], [8.142, 3.76, 7.612], [2.794, 3.078, 8.982], [1.677, 3.314, 14.012], [2.359, 4.696, 11.528], [1.136, 8.374, 14.428], [8.94, 2.442, 7.011], [2.239, 0.499, 6.296], [9.228, 8.556, 6.954], [8.087, 7.658, 6.184], [5.133, 6.892, 8.577], [8.111, 5.044, 6.586], [3.501, 2.99, 6.148], [4.367, 2.756, 9.181], [4.866, 2.257, 6.638], [10.23, 2.759, 10.752], [2.849, 6.98, 5.791], [4.804, 6.049, 14.397], [3.508, 9.333, 8.472], [3.264, 0.193, 7.577], [6.653, 6.576, 8.128], [2.259, 8.384, 8.008], [7.458, 7.515, 10.611], [1.219, 5.794, 11.744], [0.403, 4.252, 14.346], [4.406, 9.944, 11.456], [0.204, 7.961, 6.496], [2.448, 4.324, 9.943], [7.616, 2.197, 10.772], [6.251, 6.101, 12.352], [5.324, 8.598, 11.843], [1.287, 1.727, 14.254], [8.663, 4.085, 9.122], [6.788, 0.894, 10.282], [3.588, 9.686, 10.05], [8.583, 4.358, 11.847], [5.077, 5.173, 13.062], [1.882, 1.834, 9.488], [2.051, 3.366, 12.429], [9.102, 10.183, 6.701], [2.8, 1.732, 5.365], [9.939, 0.973, 8.93], [10.315, 8.494, 24.925], [5.558, 0.702, 21.661], [8.71, 6.524, 17.138], [6.815, 3.247, 24.928], [1.598, 6.49, 21.789], [1.568, 4.54, 25.299], [3.315, 1.771, 23.538], [5.078, 5.785, 21.723], [10.313, 9.746, 23.342], [3.315, 3.245, 24.926], [9.5, 2.179, 17.652], [10.23, 7.218, 21.28], [8.824, 1.589, 15.831], [1.267, 4.834, 18.982], [8.565, 2.101, 25.352], [3.315, 7.022, 23.54], [6.816, 7.021, 23.539], [8.563, 9.79, 25.3], [8.565, 5.909, 23.827], [6.642, 3.777, 16.053], [10.316, 7.024, 23.536], [1.564, 2.099, 25.35], [2.965, 1.491, 17.97], [1.049, 3.919, 20.75], [2.07, 10.243, 18.631], [3.455, 6.886, 21.142], [3.315, 8.496, 24.927], [5.065, 2.099, 25.351], [8.611, 5.925, 21.716], [2.331, 3.178, 18.599], [10.314, 1.773, 23.539], [0.788, 8.901, 20.596], [4.732, 2.423, 17.413], [5.066, 7.349, 25.352], [4.794, 7.253, 18.304], [6.814, 9.745, 23.343], [10.314, 4.496, 23.345], [8.112, 3.326, 21.131], [6.352, 9.242, 21.221], [8.006, 7.484, 18.733], [6.816, 8.494, 24.926], [1.612, 0.94, 21.645], [6.513, 7.952, 17.5], [5.061, 4.54, 25.3], [8.562, 4.541, 25.302], [9.352, 8.989, 18.332], [6.815, 1.772, 23.54], [4.866, 5.492, 17.332], [8.567, 7.349, 25.352], [5.065, 0.659, 23.827], [10.208, 3.996, 17.692], [3.133, 7.944, 19.392], [3.315, 4.496, 23.342], [2.683, 10.048, 20.572], [6.934, 4.955, 21.052], [1.564, 0.66, 23.824], [5.66, 3.372, 20.194], [5.065, 5.91, 23.827], [5.064, 9.79, 25.3], [8.564, 0.66, 23.827], [6.815, 4.494, 23.344], [8.495, 8.345, 20.893], [6.96, 1.723, 20.534], [1.563, 9.79, 25.298], [7.118, 5.379, 19.093], [10.014, 1.569, 19.468], [3.315, 9.744, 23.342], [10.315, 3.245, 24.928], [6.134, 3.779, 18.001], [1.564, 5.91, 23.827], [1.564, 7.349, 25.352], [3.146, 5.416, 19.784], [10.164, 5.474, 16.058], [9.514, 10.117, 20.174], [9.774, 6.238, 12.621], [0.781, 8.851, 12.93], [3.712, 1.134, 19.824], [2.548, 7.644, 14.498], [4.309, 8.839, 21.312], [5.677, 3.733, 13.466], [4.886, 2.541, 15.235], [4.507, 9.264, 14.66], [10.44, 6.46, 19.471], [6.858, 6.496, 15.625], [7.14, 10.346, 19.757], [6.124, 7.64, 19.945], [0.976, 1.436, 16.894], [3.221, 5.963, 15.809], [8.563, 0.855, 21.714], [8.542, 5.336, 14.505], [10.11, 2.599, 21.442], [1.526, 5.98, 17.167], [7.571, 2.411, 18.482], [3.308, 3.139, 21.04], [2.96, 3.766, 14.944], [3.225, 0.806, 15.84], [6.73, 8.632, 14.721], [7.997, 3.173, 14.053], [3.869, 7.94, 16.709], [7.904, 10.36, 14.834], [1.078, 8.286, 17.984], [6.196, 1.003, 14.593]]}, "run_times": ["melt and quench of 2 cells with the learned potential PET-MAD, 64 runs (174 atoms): 2,757 to 5,370 s each on 4 vCPUs (AMD EPYC, Intel Xeon).", "r²SCAN relaxation, 128 runs (174 atoms): 119 to 1,285 s each on 16 vCPUs (AMD EPYC, Intel Xeon).", "HSE06 single point, 3 runs (174 atoms): 583 to 1,109 s each on 16 vCPUs (AMD EPYC, Intel Xeon)."]}